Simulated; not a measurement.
{"formula": "AgIn2SbTe2", "space_group": "Cmc2_1", "property": "point defect", "of": {"defect": "Te on Sb's site"}, "method": {"name": "HSE06 supercell at one k-point, with the atoms held where r²SCAN+rVV10 left them after a search in PBEsol, and corrected for its size", "program": "VASP 6.6.1, with our DFT code for the band gap and the permittivities, and pydefect 0.10.1 for the correction"}, "notes": ["A shallow level's depth isn't the hybrid's own, since the model takes its mass and permittivity from the study in r²SCAN.", "The remaining notes are on the crystal's structure and ground state.", "r²SCAN+rVV10 puts Cu's and Ag's filled d levels too high, so such a compound's gap is typically 0.6 to 1.1 eV too narrow, and can close."], "caution": "Some of these results are doubtful; see the notes after them.", "values": {"host_band_gap_eV": 0.47, "stable_charges": [1, 0], "transition_levels": [{"charges": "+1/0", "above_valence_band_eV": 0.47, "below_conduction_band_eV": 0.0, "kind": "shallow donor"}]}, "structure": {"cell": {"a": 13.727, "b": 7.895, "c": 7.571}, "sites": [["Ag", "4a", 0, 0.1789, 0], ["In", "8b", 0.154, 0.3202, 0.4859], ["Sb", "4a", 0, 0.1376, 0.3532], ["Te", "8b", 0.168, 0.3369, 0.8666]], "relaxed_in": "r²SCAN+rVV10", "starting_structure": "a calculated one from the Alexandria database"}, "ground_state": {"method": "r²SCAN+rVV10", "program": "our DFT code", "energy_above_hull_meV_per_atom": 85, "magnetic_order": "none"}, "notes_on_the_results": {"notes": ["Charges from +1 to −3 were calculated, in a supercell of 48 atoms whose images lie 10.9 Å apart. There, at one mean-value k-point, away from Γ, VASP relaxed 22 defect structures with PBEsol, and then, with r²SCAN+rVV10, the best at each charge that the defect held. A relaxation stops, often at its first step in the second functional, once it is predicted to gain under 4 meV more in the first or 8 meV in the second, and that gain is counted. One that runs out of steps may have up to 50 meV left. The size correction (after Kumagai and Oba) uses a static permittivity of 13.1 to 16.0 by axis, from our DFT code's perturbation theory with r²SCAN. That functional gives this crystal a direct gap of only 0.37 eV, so the permittivity is a rough one, from a coarse k-mesh that avoids the points of high symmetry.", "VASP then ran HSE06 on three of the defect's structures and on the perfect cell, with the atoms held. Those are the states that were stable in r²SCAN or might become so, and the hybrid hasn't tested any other charge. The valence-band top is the perfect cell's highest level, moved by r²SCAN's step from its k-point to the true top, and the gap of 0.5 eV is HSE06's by our DFT code. These values leave out spin–orbit coupling, which narrows the ground state's gap by 0.08 eV.", "As the Fermi level rises through the gap, the defect's charge goes from +1 to 0. (+1/0) is shallow: no deeper state of its electron was found, and a hydrogen-like model with a calculated band mass of 0.098 free-electron masses binds it by under 0.01 eV. No negative state was found to be stable in the gap (though the crossing (+1/−1) lies only 0.05 eV inside the conduction band).", "Counting from the valence-band top, the study from r²SCAN+rVV10's energies, in the same gap, has (+1/−1) at 0.42 eV.", "At a charge of +1, it has 2 Ag at 2.76 to 2.84 Å and 2 In at 2.81 Å, where Sb had 2 Ag at 2.69 to 2.73 Å and 2 In at 2.75 Å.", "With so narrow a gap in r²SCAN the bands are far from parabolic, so the band mass is rough, and so is a shallow level's depth. Only the nearest neighbours are listed, so longer bonds may be left out."], "on_the_method": {"known_error": "This sort of defect wasn't checked systematically, but donors' levels deeper than 0.1 eV were 0.3 eV from measured ones on average, and anion vacancies' 0.5 eV."}}, "run_times": {"this_property": ["Our DFT code, r²SCAN single point, 2 runs (12 atoms): 17 s (3×3×3 k-mesh) and 32 s (96 k-points) on 4 vCPUs (AMD EPYC).", "Our DFT code, r²SCAN single point with band energies (12 atoms, 72 k-points, bands at 76 k-points): 24 s on 16 vCPUs (AMD EPYC).", "Our DFT code, r²SCAN single point with band energies, 5 runs (12 atoms, 72 k-points): from 34 s (bands at 7 k-points) to 37 s (bands at 10 k-points) on 4 vCPUs (AMD EPYC), summing to 2.9 min.", "Our DFT code, HSE06 single point with band energies, 2 runs (12 atoms, 36 k-points): 3.8 min (bands at 4 k-points) and 5.8 min (bands at 3 k-points) on 16 vCPUs (Intel Xeon).", "Our DFT code, HSE06 single point (12 atoms, 36 k-points): 4.2 min on 16 vCPUs (Intel Xeon).", "Our DFT code, r²SCAN single point with band energies (12 atoms, 60 k-points, bands at 4 k-points): 22 s on 4 vCPUs (Intel Xeon).", "Our DFT code, r²SCAN DFPT permittivity and Born charges with their ground state (12 atoms, 3×3×3 k-mesh): 3.1 min on 16 vCPUs (AMD EPYC).", "Our DFT code, r²SCAN DFPT Γ-point phonons with their ground state (12 atoms, 3×3×3 k-mesh): 54 min on 16 vCPUs (Intel Xeon).", "pydefect, finite-size charge corrections, 24 runs: 2 to 4 s each on 4 vCPUs, summing to 66 s.", "Its runs, timed or not, include those on the perfect crystal, and the semilocal search for the defect's structures."]}}